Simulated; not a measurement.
{"formula": "KCuPO4", "space_group": "Pbca", "property": "magnetic ground state among collinear orders", "method": {"name": "r²SCAN", "program": "dft", "known_error": "On insulators without a U in our tests, it told rightly whether a magnet has a net moment or is an antiferromagnet in 124 of 135, missed measured ordered moments by 0.4 μB on average, and gave an order to 9 of 22 that really have none. Its competing phases and elements may have used any of our builds. Put on one zero, their energies agreed within 0.13 meV per atom in nine of ten, but about one magnetic run in fifty ended in another state."}, "notes": ["The moments are spins alone, and a site's is that within a sphere whose radius is about 0.4 of its atom's shortest bond.", "A label such as O3 counts that element's sites, in the structure's order."], "caution": "Some of these results are doubtful; see the notes after them.", "values": {"magnetic_order": "antiferromagnetic", "kind_of_order_is_decided_in_this_method": true, "net_moment_μB_per_formula_unit": 0.0, "site_moments_μB": {"Cu": [0.66, -0.66], "O3": [0.05, -0.05], "O4": [0.05, -0.05]}, "list_of_orders": [{"order": "spins opposed in all of the bridged Cu–Cu pairs at 3.41 Å, none of the other Cu–Cu pairs at 3.41 Å and half of the Cu–Cu pairs at 8.99 Å", "energy_meV_per_magnetic_atom": -25}, {"order": "the ground state's order (spins opposed in all of the bridged Cu–Cu pairs at 3.41 Å, none of the other Cu–Cu pairs at 3.41 Å and all of the Cu–Cu pairs at 8.99 Å)", "energy_meV_per_magnetic_atom": -25}, {"order": "spins opposed in all of the bridged Cu–Cu pairs at 3.41 Å, none of the other Cu–Cu pairs at 3.41 Å and none of the Cu–Cu pairs at 8.99 Å", "energy_meV_per_magnetic_atom": -25}, {"order": "parallel spins", "energy_meV_per_magnetic_atom": 0}]}, "structure": {"cell": {"a": 6.854, "b": 6.679, "c": 17.936}, "sites": [["K", "8c", 0.034, 0.0084, 0.1743], ["Cu", "8c", 0.2163, 0.7297, 0.5034], ["P", "8c", 0.0232, 0.5141, 0.8954], ["O", "8c", 0.0264, 0.1897, 0.5474], ["O", "8c", 0.0247, 0.5891, 0.8166], ["O", "8c", 0.1349, 0.6495, 0.095], ["O", "8c", 0.2273, 0.0607, 0.42]], "relaxed_in": "r²SCAN", "starting_structure": "a measured one from the Crystallography Open Database"}, "ground_state": {"method": "r²SCAN", "program": "dft", "energy_above_hull_meV_per_atom": 0}, "notes_on_the_results": {"notes": ["By their coarse meshes of k-points, the list's energies can be several meV off.", "Spins are parallel out to 3.37 Å, and opposed in all of the Cu–Cu pairs at 3.44 Å and in all at 4.27 Å. The spins form alternating (101) layers, 3.2 Å apart.", "This is the lowest state found from 35 collinear starts. The list's distances and energies, per Cu, are from rougher runs with fewer k-points, on the structure relaxed from parallel spins. With the two compared states relaxed and with the full k-points, this state lies 27 meV per Cu below parallel spins. The list leaves out further states, from −24 up.", "Without a U, the gap in r²SCAN of a compound with moments on an open d shell can be several times too narrow."]}}